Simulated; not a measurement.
{"formula": "NaTlCeF6", "space_group": "P-31c", "property": "electric field gradients and quadrupole couplings", "method": {"name": "r²SCAN", "program": "dft", "known_error": "In our tests on 74 crystals, 83 quadrupole couplings of various elements lay typically 10% from the measured ones, and within 25% four times in five, though small ones can be far off."}, "notes": ["The gradients are for atoms at rest. Vzz is the tensor's principal value of largest size. A coupling is the size of eQVzz/h, for the isotope's tabulated quadrupole moment Q (Stone, IAEA, INDC(NDS)-0833, 2021).", "Spin–orbit coupling is left out, which can move the gradients at and beside Tl and Ce. In our tests it moved some heavy elements' by next to nothing, and Bi's in Bi₂Se₃ by over half.", "We haven't compared a gradient at Tl with measurement, so the known error doesn't cover it.", "The remaining notes are on the crystal's structure and ground state.", "Without spin–orbit coupling, the gap in r²SCAN of a halide of Tl or Pb is typically about 10% too narrow."], "structure": {"cell": {"a": 6.062, "c": 11.243}, "sites": [["Na", "2c", "1/3", "2/3", 0.25], ["Tl", "2b", 0, 0, 0], ["Ce", "2d", "2/3", "1/3", 0.25], ["F", "12i", 0.0169, 0.3804, 0.647]], "relaxed_in": "r²SCAN", "starting_structure": "a calculated one from the Alexandria database"}, "values": {"sites": {"Na": {"Vzz_1e21_V_per_m2": 0.3, "asymmetry": 0.0, "Vzz_axis": "along c", "isotope": "23Na", "quadrupole_coupling_size_MHz": 0.762, "highest_NQR_line_MHz": 0.381}, "Tl": {"Vzz_1e21_V_per_m2": -0.54, "asymmetry": 0.0}, "Ce": {"Vzz_1e21_V_per_m2": 11.3, "asymmetry": 0.0}, "F": {"Vzz_1e21_V_per_m2": 2.4, "asymmetry": 0.39}}}, "ground_state": {"method": "r²SCAN", "program": "dft", "energy_above_hull_meV_per_atom": 66, "magnetic_order": "none"}, "run_times": {"this_property": ["r²SCAN single point with electric field gradients (18 atoms, 144 k-points): 77 s on 4 vCPUs (Intel Xeon)."]}}